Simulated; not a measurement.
{"formula": "OsSbTe", "space_group": "P2_1/c", "property": "refractive index and optical absorption", "method": {"name": "r²SCAN by independent particles, moved to HSE06's gap, without excitons, local fields, phonons or spin–orbit coupling", "program": "dft", "known_error": "In our tests on 54 crystals with direct gaps over 1.2 eV, it missed the refractive index measured below the gap by 3% on average, while Abbe numbers were about a quarter too high, and absorption near the edge was often only half the measured."}, "notes": ["If p, d or f levels of Os, Sb and Te form a band edge, spin–orbit coupling mixes them, which can brighten a weak or forbidden transition, though not one that parity forbids, and can shrink the spread between polarisations.", "The onsets share the error of HSE06's gap. In our tests on 13 compounds of Ru, Rh or Os without moments, to which it gave under 2.3 eV, HSE06's gap was always wider than the measured one, by 0.35 eV on average.", "Coordinates of k are in the reciprocal axes of the conventional cell."], "caution": "Some of these results are doubtful; see the notes after them.", "structure": {"cell": {"a": 6.663, "b": 6.564, "c": 6.734, "beta": 113.63}, "sites": [["Os", "4e", 0.2238, 0.0009, 0.2051], ["Sb", "4e", 0.3598, 0.1391, 0.6154], ["Te", "4e", 0.1534, 0.6345, 0.318]], "relaxed_in": "r²SCAN", "starting_structure": "a calculated one from the Materials Project"}, "values": {"refractive_index_at_long_wavelengths": 3.94, "electronic_permittivity": 15.5, "refractive_index_at_589_nm": 4.73, "refractive_index_at_589_nm_by_polarisation": {"along b": 4.61, "nearly perpendicular to the ab plane": 4.6, "at 6° from a": 4.99}, "birefringence_at_long_wavelengths": 0.212, "birefringence_at_589_nm": 0.393, "abbe_number": null, "onset_of_direct_absorption_at_1_per_μm_eV": 1.77, "onset_above_band_gap_eV": 0.33, "onset_of_direct_absorption_at_10_per_μm_eV": 1.96, "direct_absorption_at_589_nm_per_μm": 14, "efficiency_of_an_ideal_solar_cell_0.5_μm_thick_by_direct_absorption_percent": 21.1}, "ground_state": {"method": "r²SCAN", "program": "dft", "energy_above_hull_meV_per_atom": 0, "magnetic_order": "none"}, "notes_on_the_results": {"notes": ["Every transition is moved up by 0.48 eV, which makes the least direct gap 1.77 eV, as in HSE06. The band gap in HSE06 is 1.45 eV, and without phonons nothing is absorbed between the two.", "The transition across r²SCAN's least direct gap, at a point near k = (0.13, 0.27, 0.07), is weak: its Kane energy 2|p|²/m is 0.18 eV, as a mean over polarisations. The first transition at that point whose mean Kane energy is 1 eV or more lies 1.34 eV higher.", "Some polarisation reaches 1 per μm at 1.77 eV, and at 1.95 eV all of them do, a spread of 0.18 eV. The first polarisation lies along b and the last at 12° from a, 90° apart.", "Up to 9 eV, the mean ε₂, smoothed, has a peak of 26 at 4.1 eV.", "Light of 589 nm lies above the direct gap, so the index there is the real part of a complex one, which we haven't tested and which can change fast with the wavelength. The mean index rises by 0.0018 from 656 to 486 nm, for an Abbe number of 2062.5, which doesn't count, since the crystal absorbs at or near those wavelengths.", "Sunlight (AM1.5G) offers 31.0 mA/cm² above the band gap of 1.45 eV, of which a film 500 nm thick on a mirror, with no reflection at its front, absorbs 20.2 by direct transitions. With only the radiative loss of a perfect absorber with that gap, a film's efficiency would be 21.1%. With so indirect a gap a real film also absorbs with a phonon's help, as silicon does, and could be far more efficient.", "Spin–orbit coupling, which is left out, narrows the least direct gap by 0.16 eV, and may move the onsets by as much.", "The remaining notes are on the crystal's structure and ground state.", "Without spin–orbit coupling, a narrow gap in r²SCAN of a compound of Sb, Te, Hg or Tl can be too wide as well as too narrow."]}, "run_times": {"this_property": ["HSE06 single point with band energies (12 atoms, 64 k-points, bands at 3 k-points): 70 s on 16 vCPUs (AMD EPYC).", "HSE06 single point (12 atoms, 64 k-points): 2.9 min on 16 vCPUs (AMD EPYC).", "r²SCAN single point with independent-particle optics, 2 runs (12 atoms, 128 k-points): 33 s (1 k-point for the optics, 38 empty bands) and 12 min (71 empty bands) on 4 vCPUs (AMD EPYC).", "Together these used 2.0 vCPU-hours."]}}